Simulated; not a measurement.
{"formula": "YScMo2C3", "space_group": "Cm", "property": "optical response and colour of a metal", "method": {"name": "r²SCAN", "program": "dft", "known_error": "In our tests on 21 metals, its reflectance near 633 nm missed the measured one by 4 percentage points in the median, but by 19 to 28 in copper, TiN and AuAl₂, and in an earlier test by 38 in VN."}, "notes": ["The spectrum is that of independent particles, without local fields or spin–orbit coupling. The free electrons' damping isn't calculated, but taken as 0.1 eV. The transitions between bands are smeared by 0.1 eV, and their lifetimes, which would smooth peaks and dips, are left out.", "A reflectance is a flat surface's at normal incidence, and the colour is that of its mirror reflection in daylight. They and ε are means over polarisations. The film is free-standing and has that mean ε, and the sunlight is AM1.5G. The sphere is far smaller than the wavelength, and a value for a range is a mean over photon energy.", "The lowest plasmon is taken as the first energy at which ε₁ rises through zero with an ε₂ under 2, or under 5 if that zero is sharp. The strongest peak of energy loss can lie far higher. Over 8 eV ε₁ often grazes zero, so the plasmon can be many eV wide, and another zero could have counted. Its energy hasn't been tested against measurement."], "structure": {"cell": {"a": 11.203, "b": 3.33, "c": 5.572, "beta": 109.31}, "sites": [["Y", "2a", 0, 0, 0], ["Sc", "2a", 0.2332, 0, 0.6323], ["Mo", "2a", 0.4667, 0, 0.4523], ["Mo", "2a", 0.762, 0, 0.1878], ["C", "2a", 0.3378, 0, 0.0655], ["C", "2a", 0.6175, 0, 0.334], ["C", "2a", 0.8818, 0, 0.562]], "relaxed_in": "r²SCAN", "starting_structure": "a calculated one from the Open Quantum Materials Database"}, "values": {"unscreened_plasma_energy_of_free_electrons_eV": 2.59, "least_unscreened_plasma_energy_over_polarisations_eV": 1.94, "polarisation_of_plasmon_and_onset": "in the direction in which the crystal conducts best", "lowest_plasmon_eV": 17.62, "interband_onset_eV": null, "reflectance_percent": {"450 nm": 45, "550 nm": 45, "633 nm": 45, "650 nm": 45}, "permittivity_at_633_nm": {"ε1": 5.8, "ε2": 15}, "interband_ε2": {"0.5 eV": 38, "0.75 eV": 34, "1 eV": 25, "1.25 eV": 24, "1.5 eV": 20, "2 eV": 15, "3 eV": 13, "5 eV": 10}, "colour_CIELAB": {"L*": 73, "a*": 1, "b*": 1, "C*": 2}, "sunlight_absorbed_by_an_opaque_piece_percent": 51, "daylight_through_a_10_nm_film_percent": 29, "width_of_hyperbolic_range_eV": 0.0, "absorption_of_a_small_sphere_in_water_um2_per_um3": {"400 to 700 nm": 14, "700 to 1350 nm": 6.0}, "mean_interband_ε2_from_800_to_2500_nm": 28}, "ground_state": {"method": "r²SCAN", "program": "dft", "energy_above_hull_meV_per_atom": 60, "magnetic_order": "none"}, "notes_on_the_results": {"notes": ["The free electrons' plasma energy is 2.59 eV (3.2 at 35° from a, 2.5 along b and 1.9 at 54° from c). The plasmon is given for light polarised in the direction in which the crystal conducts best. That polarisation's ε₁ first rises through zero at 1.42 eV, but with an ε₂ of 16 that is too damped to count as a plasmon. The lowest zero that is sharp, or has little loss, is the plasmon at 17.62 eV.", "For light polarised in the direction in which the crystal conducts best, the ε₂ of the transitions between bands is already over 1 at 0.3 eV, the lowest energy that is looked at, so no onset is given. A clear window, in which it stays under 1 just above the plasmon, is looked for only where the plasmon lies under 5 eV.", "At 633 nm, depending on the polarisation, the reflectance runs from 41 to 49%, a contrast of 7 points by the unrounded values.", "The absorption of a small sphere of it in water has no strong, clear peak between 0.5 and 5 eV, but rises to 37 μm² per μm³ by 5 eV. The sphere's plasmon needs ε₁ near −3.5 and a small ε₂.", "From 5.18 eV to 6.59 eV, ε₁ is negative for one polarisation and positive for another, and that is the widest of several such stretches. But to count as hyperbolic it has to be larger in size than ε₂ in both, and no such range is 0.05 eV wide. Within that stretch it comes nearest at 6.32 eV, where ε is −1.8 + 9.1i along a and 1.7 + 9.4i perpendicular to the ab plane."]}, "run_times": {"this_property": ["r²SCAN single point with independent-particle optics (7 atoms, 648 k-points, 324-point k-mesh for the optics, 83 bands, k·p interpolation between the k-points): 2.5 min on 4 vCPUs (Intel Xeon)."]}}